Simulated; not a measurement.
{"formula": "K2P3", "space_group": "Fmmm", "property": "electronic permittivity and Born charges", "method": {"name": "HSE06 perturbation theory, with the ions held, on the structure from r²SCAN+rVV10", "program": "dft", "known_error": "In our tests of HSE06 on 19 crystals without moments, the electronic permittivity was typically 2% from the measured one, and at worst 35% too low."}, "notes": ["The indices and the reflectance, at normal incidence, hold well below the gap and above the vibrations, and the polarisability is by Clausius and Mossotti's relation. A single permittivity is a mean over directions, and the single index and the reflectance follow from the mean electronic permittivity. The principal indices are listed lowest first, and the birefringence is their spread.", "Tensors have x along a and y in the plane of a and b, and a Born tensor is that of the atom at its site's listed position, with a row for each direction of the field. An element's sites are numbered in the structure's order.", "The structure's stability wasn't tested in HSE06."], "caution": "Some of these results are doubtful; see the notes after them.", "structure": {"cell": {"a": 8.528, "b": 9.277, "c": 14.135}, "sites": [["K", "8f", 0.25, 0.25, 0.25], ["K", "8h", 0, 0.2275, 0], ["P", "8i", 0, 0, 0.3466], ["P", "16n", 0.2184, 0, 0.4238]], "relaxed_in": "r²SCAN+rVV10", "starting_structure": "a calculated one from the Materials Project"}, "values": {"electronic_permittivity": 4.62, "refractive_index": 2.15, "principal_refractive_indices": [1.898, 2.23, 2.299], "birefringence": 0.401, "reflectance_below_the_gap": 0.133, "electronic_polarisability_Å3_per_formula_unit": 18.3, "electronic_permittivity_tensor": [[5.28, 0, 0], [0, 3.6, 0], [0, 0, 4.97]], "born_charges_e": [{"site": "K1", "mean": 1.32, "tensor": [[1.0, 0, 0], [0, 1.19, 0], [0, 0, 1.79]]}, {"site": "K2", "mean": 0.99, "tensor": [[1.21, 0, 0], [0, 1.39, 0], [0, 0, 0.38]]}, {"site": "P1", "mean": -0.7, "tensor": [[0.29, 0, 0], [0, -0.92, 0], [0, 0, -1.47]]}, {"site": "P2", "mean": -0.81, "tensor": [[-1.25, 0, 0.86], [0, -0.83, 0], [0.73, 0, -0.35]]}]}, "ground_state": {"method": "r²SCAN+rVV10", "program": "dft", "energy_above_hull_meV_per_atom": 0, "magnetic_order": "none"}, "notes_on_the_results": {"notes": ["Where the gap without exact exchange is narrow or closed, as it is here, HSE06's electronic permittivity can be far off.", "The remaining notes are on the crystal's structure and ground state.", "At its size, the gap in r²SCAN+rVV10 is typically 20 to 40% too narrow, by our tests, and can be under half the real one."]}, "run_times": {"this_property": ["HSE06 single point (10 atoms, 32 k-points): 16 s on 16 vCPUs (Intel Xeon).", "HSE06 DFPT permittivity and Born charges with their ground state (10 atoms, 32 k-points, 64-point k-mesh for the field's response in a reduced basis, 672-point k-mesh for the sum of the electric susceptibility, 2×2×2 k-mesh for the exact exchange in that response): 2.1 h on 32 vCPUs (Intel Xeon).", "Together these used 66 vCPU-hours."]}}